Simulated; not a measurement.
{"formula": "Zr3CBiN", "space_group": "P-3m1", "property": "orbital make-up of the electronic states", "method": {"name": "r²SCAN, with Löwdin's projections of the states", "program": "our DFT code", "known_error": "In our tests on 61 crystals, our DFT code and VASP agreed within 0.05 eV on a centre and 1 point on a share nine times in ten, but another choice of orbitals often changes a share by 10 to 60% of itself, and typically moves a centre by 0.1 eV, or by 0.3 for an early metal's d and 0.7 for a metal's p."}, "notes": ["Our DFT code projects the states on free atoms' orbitals, made orthogonal by Löwdin's method, and our own script averages over energy, so counts and shares are approximate.", "A shell's centre is the mean energy of the middle 80% of its filled states, over all its element's atoms, and its marks are the means around their 10% and 90% points. Its count includes its share of the bonds, so a formally empty shell has one too.", "What a shell has below the lowest energy that is counted, as in the 2s bands of N, O and F, is left out, so its count can be short.", "Energies are from the Fermi level, and states are counted down to −12 eV, or −17 for Bi 6s. A shell may have gaps between its marks, so its centre is a mean and needn't be a level. Weight in a distant band can pull a mark far out, and the centre too.", "Densities of states are of both spins, and are converged to about 5%, except beside narrow peaks and in dips. Those at the Fermi level are averaged over about 0.1 eV, so beside a steep edge they take in its tail.", "The rest of the states lies in shells that aren't named, such as most elements' outer s, or in no orbital, as between the atoms. Most metals' empty p shells aren't projected on, so their neighbours' counts and shares take in part of that weight.", "These states are calculated without spin–orbit coupling, which would split Bi 6p."], "structure": {"cell": {"a": 3.396, "c": 19.703}, "sites": [["Zr", "1a", 0, 0, 0], ["Zr", "1b", 0, 0, 0.5], ["Zr", "2d", "1/3", "2/3", 0.1247], ["Zr", "2d", "1/3", "2/3", 0.3707], ["C", "2d", "1/3", "2/3", 0.571], ["Bi", "2c", 0, 0, 0.2467], ["N", "2d", "1/3", "2/3", 0.9347]], "relaxed_in": "r²SCAN", "starting_structure": "a calculated one from the Open Quantum Materials Database"}, "values": {"filled_shells": {"Zr 4d": {"electrons_per_atom": 2.8, "centre_eV": -3.2, "lower_mark_eV": -7.2, "upper_mark_eV": -0.5}, "C 2p": {"electrons_per_atom": 3.3, "centre_eV": -3.39, "lower_mark_eV": -4.9, "upper_mark_eV": -2.5}, "Bi 6s": {"electrons_per_atom": 1.7, "centre_eV": -11.86, "lower_mark_eV": -13.5, "upper_mark_eV": -7.7}, "Bi 6p": {"electrons_per_atom": 3.3, "centre_eV": -3.69, "lower_mark_eV": -5.7, "upper_mark_eV": -1.1}, "N 2p": {"electrons_per_atom": 4.1, "centre_eV": -5.27, "lower_mark_eV": -6.5, "upper_mark_eV": -4.0}}, "states_at_the_fermi_level_per_eV_per_atom": 0.44, "mean_states_per_eV_per_atom_in_ranges_from_the_fermi_level": {"−1.5 to 0 eV": 0.32, "−0.3 to 0 eV": 0.44, "0 to 0.3 eV": 0.48, "0 to 1.5 eV": 0.53}, "shares_at_the_fermi_level_percent": {"Zr 4d": 72, "Bi 6p": 15, "N 2p": 5, "C 2p": 3, "Bi 6s": 1, "the rest": 5}, "states_at_the_fermi_level_per_eV_per_atom_of_its_element": {"Zr 4d": 0.63, "C 2p": 0.077, "Bi 6s": 0.033, "Bi 6p": 0.39, "N 2p": 0.12}}, "ground_state": {"method": "r²SCAN", "program": "our DFT code", "energy_above_hull_meV_per_atom": 110, "magnetic_order": "none"}, "notes_on_the_results": {"notes": ["Within 1.5 eV of the Fermi level the density of states, per eV and atom and averaged over about 0.1 eV, is highest (0.69) at +1.05 eV. Within 1.5 eV of the Fermi level it is lowest (0.20) at the lower end of that range."]}, "run_times": {"this_property": ["Our DFT code, r²SCAN single point with density of states (12 atoms, 432 k-points, 1,936-point k-mesh for the density of states): 20 s on 16 vCPUs (AMD EPYC)."]}}